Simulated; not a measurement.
{"formula": "CsKMgH4", "space_group": "Cmcm", "property": "relaxed structure and formation energy", "method": {"name": "r²SCAN", "program": "dft", "known_error": "On compounds other than oxides and halides in our tests, it missed measured formation enthalpies by 0.06 eV per atom and volumes by 1.6% on average. Its competing phases and elements may have used any of our builds. Put on one zero, their energies agreed within 0.13 meV per atom in nine of ten, but about one magnetic run in fifty ended in another state."}, "notes": ["A learned potential took the relaxation's first steps, and DFT finished it. No distortion of lower symmetry was looked for, except any that an order of spins or orbitals brings, so the crystal may be unstable against one.", "The hull is built from a list of measured and predicted phases of these elements, in the same method. Most of those were relaxed by a learned potential and then loosely by DFT, which in a few left the potential's cell as it was.", "The formation energy leaves out zero-point energy, which matters with so much hydrogen.", "A label such as H1 counts that element's sites, in the structure's order.", "The formation energy is relative to bcc Cs, bcc K, hcp Mg and H₂ molecules.", "Our list of phases has no other structure of this formula, so none was compared.", "The gap in r²SCAN is typically 20 to 30% too narrow, by our tests."], "structure": {"cell": {"a": 5.906, "b": 14.502, "c": 5.89}, "sites": [["Cs", "4c", 0, 0.096, 0.25], ["K", "4c", 0, 0.3788, 0.25], ["Mg", "4c", 0, 0.749, 0.25], ["H", "4c", 0, 0.6117, 0.25], ["H", "4c", 0, 0.8823, 0.25], ["H", "8d", 0.25, 0.25, 0]], "relaxed_in": "r²SCAN", "before_relaxation": {"source": "a calculated one from the Alexandria database", "space_group": "Cmcm", "cell": {"a": 5.904, "b": 14.383, "c": 5.888}, "sites": [["Cs", "4c", 0, 0.0971, 0.25], ["K", "4c", 0, 0.3812, 0.25], ["Mg", "4c", 0, 0.7488, 0.25], ["H", "4c", 0, 0.6097, 0.25], ["H", "4c", 0, 0.8838, 0.25], ["H", "8d", 0.25, 0.25, 0]]}}, "values": {"formation_energy_eV_per_atom": -0.321, "energy_above_hull_meV_per_atom": 21, "cohesive_energy_eV_per_atom": 2.12, "band_gap_eV": 3.45, "gap_is_direct": false, "least_direct_gap_eV": 3.66, "density_g_per_cm3": 2.64, "volume_Å3_per_atom": 18.02, "magnetic_order": "none", "dimensions_of_bonding": 3, "is_polar": false, "nearest_neighbours_Å": {"Mg–H": 1.93, "K–H": 2.8, "Cs–H": 2.96}, "neighbours": {"Cs": "9 H (4 at 2.96, 4 at 3.06 and 1 at 3.10 Å)", "K": "8 H (4 at 2.80 and 4 at 2.95 Å)", "Mg": "6 H (1 at 1.93, 1 at 1.99 and 4 at 2.09 Å) [MgH₆ octahedron]", "H1": "1 Mg at 1.99 Å, 2 K at 2.95 Å and 2 Cs at 2.96 Å", "H2": "1 Mg at 1.93 Å, 2 K at 2.95 Å and 3 Cs (2 at 2.96 and 1 at 3.10 Å)", "H3": "2 Mg at 2.09 Å (180° apart), 2 K at 2.80 Å and 2 Cs at 3.06 Å"}, "shortest_distances_of_other_pairs_Å": {"K–Mg": 3.48, "Cs–Mg": 3.69}, "lowest_mixture_of_other_formulas": [{"formula": "K2MgH4", "space_group": "I4/mmm", "share_of_atoms": 0.5, "formation_energy_eV_per_atom": -0.352, "structure_is_from": "the Materials Project"}, {"formula": "Cs3MgH5", "space_group": "I4/mcm", "share_of_atoms": 0.257, "formation_energy_eV_per_atom": -0.318, "structure_is_from": "the Materials Project"}, {"formula": "Cs4Mg3H10", "space_group": "Cmce", "share_of_atoms": 0.243, "formation_energy_eV_per_atom": -0.346, "structure_is_from": "the Materials Project"}], "energy_above_that_mixture_meV_per_atom": 21}, "notes_on_the_results": {"notes": ["Through its 6 H, Mg shares corners with 4 Mg (Mg–H–Mg 180°). That count leaves out Cs and K.", "No moments survive from a start with parallel spins.", "The band gap is indirect, from a point near k = (0.47, 0.08, 0.47) to a point near k = (0.49, 0, 0). The least direct gap lies at a point near k = (0.51, 0, 0.48). Here k is in the reciprocal axes of the conventional cell."]}, "run_times": {"relaxation_and_ground_state": ["The learned potential PET-MAD, first guess at the structure, which DFT may not use (14 atoms): 12 s on 4 vCPUs (Intel Xeon).", "r²SCAN single point, 2 runs (14 atoms): 10 s (160 k-points) and 23 s (36 k-points, spin-polarised) on 4 vCPUs (Intel Xeon).", "r²SCAN relaxation (14 atoms, 36 k-points, 6 steps): 19 s on 4 vCPUs (Intel Xeon).", "r²SCAN single point with band energies (14 atoms, 36 k-points, bands at 64 k-points): 9 s on 16 vCPUs (Intel Xeon).", "r²SCAN single point with band energies, 3 runs (14 atoms, 36 k-points): from 7 s (bands at 27 k-points) to 9 s (bands at 30 k-points) on 4 vCPUs (Intel Xeon), summing to 24 s.", "Together these used 8.3 vCPU-minutes."]}}